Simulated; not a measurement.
{"formula": "Ba5Ga6", "space_group": "P6_3/mcm", "property": "electric field gradients and quadrupole couplings", "method": {"name": "r²SCAN", "program": "dft", "known_error": "In our tests on 74 crystals, none a known magnet or with a U, 83 quadrupole couplings lay typically 10% from the measured ones, but small ones can be far off, and in four salts with nearly degenerate d orbitals Fe's Mössbauer splittings were mostly 1.6 to 3 times too large."}, "notes": ["The gradients are for atoms at rest. Vzz is the tensor's principal value of largest size. A coupling is the size of eQVzz/h, for the isotope's tabulated quadrupole moment Q (Stone, IAEA, INDC(NDS)-0833, 2021). A site's number counts its element's sites in the structure's order.", "The gradients are those of the magnetic state, whose order, uneven filling of the orbitals or slight distortion can give a site a gradient or an asymmetry that the structure's symmetry forbids. Where it makes a site's atoms differ, the largest is given. An NQR line leaves out the hyperfine field of that order, which would split it."], "caution": "Some of these results are doubtful; see the notes after them.", "values": {"sites": {"Ba1": {"Vzz_1e21_V_per_m2": 5.56, "asymmetry": 0.0, "isotope": "137Ba", "quadrupole_coupling_size_MHz": 31.7, "highest_NQR_line_MHz": 15.9}, "Ba2": {"Vzz_1e21_V_per_m2": 0.87, "asymmetry": 0.51, "isotope": "137Ba", "quadrupole_coupling_size_MHz": 4.95, "highest_NQR_line_MHz": 2.58}, "Ga": {"Vzz_1e21_V_per_m2": -4.03, "asymmetry": 0.18, "Vzz_axis": "at 41° to its shortest bond (to Ga)", "isotope": "69Ga", "quadrupole_coupling_size_MHz": 16.7, "highest_NQR_line_MHz": 8.38}}}, "structure": {"cell": {"a": 7.801, "c": 14.425}, "sites": [["Ba", "4d", "1/3", "2/3", 0], ["Ba", "6g", 0.3499, 0, 0.25], ["Ga", "12k", 0.1986, 0, 0.5767]], "relaxed_in": "r²SCAN", "starting_structure": "a calculated one from the Materials Project"}, "ground_state": {"method": "r²SCAN", "program": "dft", "energy_above_hull_meV_per_atom": 0, "magnetic_order": "ferromagnetic", "kind_of_order_is_decided_in_this_method": false}, "notes_on_the_results": {"notes": ["By Löwdin's projections, Ga's p orbital along the axis of Vzz holds 0.81 electrons, and the two across it 0.67 each on average. These counts move charge from anions to cations, so they compare only between sites with like neighbours, and to about 0.03 electron. In our tests an imbalance of under 0.2 electron followed the gradient poorly.", "At Ba1 and Ba2, a coarser mesh of k-points may change the gradient by up to a quarter, or by 0.04 × 10²¹ V/m² where it is small.", "The remaining notes are on the crystal's structure and ground state.", "The crystal's relaxation began in space group Pm with 22 atoms in the primitive cell, and ended within 0.03 Å of the higher symmetry of space group P6_3/mcm.", "The magnetic order is undecided, since a rougher run with opposed spins, which are slight within the atomic spheres, ended near or below parallel spins and wasn't followed up. DFT often gives a metal weak moments that the real one lacks, so this one's may not be real."]}, "run_times": {"this_property": ["r²SCAN single point with electric field gradients, 2 runs (22 atoms, spin-polarised): 3.2 min (120 k-points) and 3.3 min (256 k-points) on 16 vCPUs (AMD EPYC).", "r²SCAN single point (22 atoms, 120 k-points, spin-polarised): 4.4 min on 16 vCPUs (AMD EPYC).", "Together these used 2.9 vCPU-hours."]}}